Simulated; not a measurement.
{"formula": "Pd4Ag3Sn", "space_group": "I4/mmm", "property": "orbital make-up of the electronic states", "method": {"name": "r²SCAN, with Löwdin's projections of the states", "program": "our DFT code", "known_error": "In our tests on 61 crystals, our DFT code and VASP agreed within 0.05 eV on a centre and 1 point on a share nine times in ten, but another choice of orbitals often changes a share by 10 to 60% of itself, and typically moves a centre by 0.1 eV, or by 0.3 for an early metal's d and 0.7 for a metal's p."}, "notes": ["Our DFT code projects the states on free atoms' orbitals, made orthogonal by Löwdin's method, and our own script averages over energy, so counts and shares are approximate.", "A shell's centre is the mean energy of the middle 80% of its filled states, over all its element's atoms, and its marks are the means around their 10% and 90% points. Its count includes its share of the bonds, so a formally empty shell has one too.", "Energies are from the Fermi level, and states are counted down to −12 eV, or −17 for Sn 5s and Sn 5p. A shell may have gaps between its marks, so its centre is a mean and needn't be a level. Weight in a distant band can pull a mark far out, and the centre too.", "Densities of states are of both spins, and are converged to about 5%, except beside narrow peaks and in dips. Those at the Fermi level are averaged over about 0.1 eV, so beside a steep edge they take in its tail.", "The rest of the states lies in shells that aren't named, such as most elements' outer s, or in no orbital, as between the atoms. Most metals' empty p shells aren't projected on, so their neighbours' counts and shares take in part of that weight.", "These states are calculated without spin–orbit coupling, which would split Sn 5p."], "values": {"filled_shells": {"Pd 4d": {"electrons_per_atom": 9.5, "centre_eV": -2.67, "lower_mark_eV": -5.0, "upper_mark_eV": -1.4}, "Ag 4d": {"electrons_per_atom": 9.8, "centre_eV": -4.51, "lower_mark_eV": -5.6, "upper_mark_eV": -2.3}, "Sn 5s": {"electrons_per_atom": 1.4, "centre_eV": -8.13, "lower_mark_eV": -9.4, "upper_mark_eV": -2.2}, "Sn 5p": {"electrons_per_atom": 2.6, "centre_eV": -4.03, "lower_mark_eV": -6.0, "upper_mark_eV": -0.7}}, "states_at_the_fermi_level_per_eV_per_atom": 0.29, "mean_states_per_eV_per_atom_in_ranges_from_the_fermi_level": {"−1.5 to 0 eV": 0.62, "−0.3 to 0 eV": 0.31, "0 to 0.3 eV": 0.29, "0 to 1.5 eV": 0.31}, "shares_at_the_fermi_level_percent": {"Pd 4d": 37, "Sn 5p": 21, "Ag 4d": 7, "Sn 5s": 3, "the rest": 32}, "states_at_the_fermi_level_per_eV_per_atom_of_its_element": {"Pd 4d": 0.21, "Ag 4d": 0.053, "Sn 5s": 0.076, "Sn 5p": 0.48}}, "structure": {"cell": {"a": 4.635, "c": 12.19}, "sites": [["Pd", "8g", 0, 0.5, 0.1221], ["Ag", "2a", 0, 0, 0], ["Ag", "4e", 0, 0, 0.2474], ["Sn", "2b", 0, 0, 0.5]], "relaxed_in": "r²SCAN", "starting_structure": "a calculated one from the Alexandria database"}, "ground_state": {"method": "r²SCAN", "program": "our DFT code", "energy_above_hull_meV_per_atom": 34, "magnetic_order": "none"}, "notes_on_the_results": {"notes": ["Within 1.5 eV of the Fermi level the density of states, per eV and atom and averaged over about 0.1 eV, is highest (2.05) at the lower end of that range. Within 1.5 eV of the Fermi level it is lowest (0.18) at −0.75 eV."]}, "run_times": {"this_property": ["Our DFT code, r²SCAN single point with density of states (8 atoms, 8×8×8 k-mesh, 15×15×15 k-mesh for the density of states): 18 s on 16 vCPUs (AMD EPYC)."]}}